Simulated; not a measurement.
{"title": "On bare rutile TiO₂(110), GeCl₄ converts the oxide: one Ti atom leaves with Cl ligands, and the rest of the reagent stays", "sort": "conversion", "process": "A model of a step in thermal atomic layer etching. Materials and reagents are varied systematically, so this pair needn't be a known or workable etch.", "surface": "bare rutile TiO₂(110). The reacting atom is one of the top Ti atoms, chosen for its low coordination. It starts with 5 O as neighbours.", "notation": "Each energy is that of its equation's right side less the left, so it's negative where energy is released. What isn't in square brackets is a gas.", "series": [{"series": "On oxides, GeCl₄ converts the oxide: a metal atom leaves with Cl ligands, and the rest of the reagent stays", "what_changes": "the surface", "here": "bare rutile TiO₂(110)"}, {"series": "On bare rutile TiO₂(110), a reagent converts the oxide: one Ti atom leaves with Cl ligands, and the rest of the reagent stays", "what_changes": "the reagent", "here": "GeCl₄"}, {"series": "On bare rutile TiO₂(110), MCl₄ converts the oxide: one Ti atom leaves with Cl ligands, and the rest of the reagent stays", "what_changes": "the central atom M", "here": "Ge"}], "method": {"slab": "The slab was cut from the bulk crystal, with 3 trilayers, of which the lowest is held. Its back has split water, which stands in for the crystal below. For this record DFT relaxed all but the 54 held atoms of the slab's 126 (Ti₃₆H₁₂O₇₈), in a periodic cell of 10.97 by 10.97 Å at 72° (1.15 nm²) that is 30 Å high.", "dft": "Plane-wave PAW DFT in our DFT code, with a cutoff of 570 eV (around which the plane waves fade out), the Γ point alone, Gaussian smearing of 0.02 eV and a dipole correction. Each gas is one molecule in a box, at the same cutoff. Structures were converged on r²SCAN+rVV10's own forces, to 0.03 eV/Å unless a doubt says otherwise, by our optimiser, in which a learned potential only chooses the next point. Each energy is then a single point with a search for lower electronic states, magnetic ones included. The values in HSE06-D3(BJ), rev-vdW-DF2, RPBE and ωB97M-V are such single points on r²SCAN+rVV10's structures, and not those methods' own minima or saddles. RPBE has no dispersion term, so can put a state that dispersion binds, as it does a large adsorbed molecule, far too high. The values on a finer k-mesh are single points on the same structures.", "search": "Each changed surface was searched with the potential PET-MAD-S 1.6, learned from r²SCAN without spin, with D3(BJ) added, in 432 relaxations from random starts, short hot dynamics, ligands placed anew and hops of anions. Only forms in which every ligand is whole and bonded to some metal atom or the new centre, and no other metal atom has moved by over 1.6 Å, were counted. Those counts include a deeper search, from new starts and with more moves of anions, for the surface with 1 Ge in place of its Ti atom. Molecules' shapes and spins were searched with the learned potential OrbMol-v2. DFT relaxed the lowest one or few of each, and its own lowest is given. A lower form may exist."}, "known_errors": ["This sort of step hasn't been checked against measurements on surfaces.", "A search with twice the effort and another seed led DFT to a form of one of the changed surfaces over 0.1 eV lower in 11 of 46 repeated cases (by up to 1.33 eV). Those repeats were made without any deeper search. On halides, slabs with 1.5 to 2.1 times the atoms changed 12 cases' energies by 0.076 eV on average (2.1% of their mean size), and by at most 0.22. VASP, on the same structures and where it found the same total moments, changed 26 cases' energies by 0.035 eV on average (1.3% of their mean size), and by at most 0.18. A finer k-mesh changed 24 cases' energies by 0.007 eV on average (0.2% of their mean size), and by at most 0.08.", "With two or more ligands on the atom, one search alone can miss a far lower form. ", "Molecules and crystals passed our check of the changes between like cases, against measured or tabulated enthalpies, which include the vibrations that these energies lack. r²SCAN+rVV10's mean errors, with their shares of the enthalpies' mean size, were 0.17 eV (5%) for 19 sublimations of halides, 0.10 eV (9%) for 13 gaseous dimers and adducts, 0.31 eV (33%) for 9 gas reactions that each exchange two to four F for Cl (half of it from InF₃ alone) and 0.33 eV (35%) for 4 reactions that form gaseous acetylacetonates. In the first two groups its values mostly lie above the enthalpies. On r²SCAN+rVV10's structures the four shares were 4, 8, 50 and 52% in HSE06-D3(BJ); 11, 10, 39 and 46% in rev-vdW-DF2; 43, 42, 41 and 53% in RPBE; 4, 5, 35 and 24% in ωB97M-V.", "Energies are electronic ones, extrapolated to no smearing, with no zero-point, thermal or entropy terms and no spin–orbit coupling. They hold for this slab and coverage, and the slab's size wasn't varied for this case.", "These are differences between minima. No barrier was calculated, nor any decomposition of the ligands, and each gas is the one written molecule, though some would condense or form larger ones.", "A conversion counts from the free reagent and the bare surface, so it includes the binding of all that stays. The merely adsorbed reagent may lie far lower, so a negative value doesn't show that the oxide is etched."], "doubts": ["Some of these results are doubtful; see the notes after them."], "values": [{"quantity": "energy of the conversion", "definition": "[the starting surface] + GeCl₄ → [the surface with 1 Ge in place of its Ti atom] + TiCl₄", "eV": {"r²SCAN+rVV10": 0.94, "HSE06-D3(BJ)": 1.23, "rev-vdW-DF2": 0.92, "RPBE": 0.88, "ωB97M-V": 1.14, "r²SCAN+rVV10 on a finer k-mesh": 0.92}, "agreement": "The 4 methods with dispersion agree on the sign, and span 0.31 eV, or 33% of r²SCAN+rVV10's value. RPBE, without dispersion, has the same sign as r²SCAN+rVV10."}], "states": {"about": "All of these are r²SCAN+rVV10's, unless a key names another method. An atom's number is its place in the cell, and a bonded neighbour is any atom within about 1.3 times the sum of the covalent radii. A slab's gap and edges are those of the whole thin slab at its k-points, surface states and underside included, so they aren't the material's own. Where a molecule has no bound empty level, its LUMO is a state of its box. The dipole is the whole cell's, and is positive where its positive end is on top. Numbers differ from state to state. Positions are those of the reacting atom, its ligands and their bonded neighbours, or of the atoms around a vacancy, with the vacuum along +z.", "each": [{"state": "the starting surface", "formula": "Ti₃₆H₁₂O₇₈", "bonded_neighbours_Å": {"Ti98": "O86 1.79, O110 1.94, O109 1.94, O119 1.94, O118 1.94"}, "bonds_that_tie_it_to_the_surface_Å": {"Ti98": [1.79, 1.94, 1.94, 1.94, 1.94]}, "bader_charges_e": {"Ti98": 2.33}, "gap_eV": {"r²SCAN+rVV10": 2.27, "HSE06-D3(BJ)": 3.43}, "band_edges_from_the_vacuum_eV": {"r²SCAN+rVV10": {"highest_filled": -7.53, "lowest_empty": -5.26}, "HSE06-D3(BJ)": {"highest_filled": -8.27, "lowest_empty": -4.84}}, "dipole_e_Å": -0.52, "positions_Å": "O86 2.40 1.74 12.84; Ti98 2.40 1.73 14.64; O109 0.49 1.84 14.97; O110 2.87 3.58 14.97; O118 1.93 -0.13 14.95; O119 4.31 1.62 14.95"}, {"state": "GeCl₄", "formula": "GeCl₄", "bonded_neighbours_Å": {"Ge1": "Cl5 2.11, Cl3 2.11, Cl4 2.11, Cl2 2.11"}, "bader_charges_e": {"Ge1": 1.98, "Cl5": -0.49}}, {"state": "the surface with 1 Ge in place of its Ti atom", "formula": "Ti₃₅GeH₁₂O₇₈", "bonded_neighbours_Å": {"Ge126": "O86 1.80, O118 1.87, O117 1.87, O109 1.87, O108 1.87"}, "bonds_that_tie_it_to_the_surface_Å": {"Ge126": [1.8, 1.87, 1.87, 1.87, 1.87]}, "bader_charges_e": {"Ge126": 2.52}, "gap_eV": {"r²SCAN+rVV10": 2.27, "HSE06-D3(BJ)": 3.42}, "band_edges_from_the_vacuum_eV": {"r²SCAN+rVV10": {"highest_filled": -7.53, "lowest_empty": -5.27}, "HSE06-D3(BJ)": {"highest_filled": -8.28, "lowest_empty": -4.86}}, "dipole_e_Å": -0.52, "positions_Å": "O86 2.39 1.74 12.84; O108 0.55 1.87 14.95; O109 2.82 3.53 14.95; O117 1.96 -0.05 14.95; O118 4.23 1.61 14.95; Ge126 2.39 1.74 14.64"}, {"state": "TiCl₄", "formula": "TiCl₄", "bonded_neighbours_Å": {"Ti1": "Cl3 2.17, Cl4 2.17, Cl5 2.17, Cl2 2.17"}, "bader_charges_e": {"Ti1": 2.03, "Cl2": -0.51, "Cl3": -0.51, "Cl4": -0.51, "Cl5": -0.51}, "homo_lumo_gap_eV": {"r²SCAN+rVV10": 4.08, "HSE06-D3(BJ)": 5.12}, "positions_Å": "Ti1 8.07 8.01 7.99; Cl2 9.58 6.68 7.18; Cl3 6.42 6.84 8.79; Cl4 8.94 9.21 9.58; Cl5 7.33 9.32 6.42"}]}, "notes_on_the_results": {"doubts": ["Binding on this face swings with the number of layers. On the bare slab, split water is bound about 0.1 eV (8%) more strongly than the mean for six and seven layers, and NH₃ within 2% of it. The slab's highest filled level lies in its lower half, about 0.3 eV inside the upper half's gap."]}, "run_times": ["r²SCAN+rVV10 relaxation in our DFT code, with the learned potential PET-MAD choosing the steps, 2 runs (126 atoms): 57 to 72 s each on 16 vCPUs (AMD EPYC).", "r²SCAN+rVV10 single point in our DFT code, with a search for lower electronic states, 4 runs (126 atoms): 87 to 289 s each on 16 vCPUs (AMD EPYC, Intel Xeon).", "search for low forms with the learned potential PET-MAD and D3(BJ), 4 runs (126 to 129 atoms): 2,418 to 6,318 s each on 16 vCPUs (AMD EPYC, Intel Xeon).", "search for low forms with the learned potential PET-MAD and D3(BJ) (126 atoms): 2,694 s on 32 vCPUs (AMD EPYC).", "rev-vdW-DF2 single point in our DFT code, with a search for lower electronic states, 2 runs (126 atoms): 41 to 169 s each on 16 vCPUs (AMD EPYC, Intel Xeon).", "RPBE single point in our DFT code, with a search for lower electronic states, 2 runs (126 atoms): 26 to 44 s each on 16 vCPUs (AMD EPYC).", "HSE06-D3(BJ) single point in our DFT code, with a search for lower electronic states (126 atoms): 19 s on one H200.", "ωB97M-V single point in our DFT code, with a search for lower electronic states (126 atoms): 35 s on one H100.", "search for a molecule's low forms with the learned potential OrbMol-v2, 2 runs (5 atoms): 9 to 16 s each on 8 vCPUs (AMD EPYC).", "r²SCAN+rVV10 relaxation of a molecule in our DFT code, with the learned potential OrbMol-v2 choosing the steps, 2 runs (5 atoms): 15 s each on 16 vCPUs (AMD EPYC).", "r²SCAN+rVV10 single point of a molecule in our DFT code, with a search for lower electronic states, 4 runs (5 atoms): 29 to 44 s each on 8 vCPUs (AMD EPYC).", "rev-vdW-DF2 single point of a molecule in our DFT code, with a search for lower electronic states, 2 runs (5 atoms): 21 to 27 s each on 8 vCPUs (AMD EPYC).", "RPBE single point of a molecule in our DFT code, with a search for lower electronic states, 2 runs (5 atoms): 11 s each on 8 vCPUs (AMD EPYC).", "HSE06-D3(BJ) single point of a molecule in our DFT code, with a search for lower electronic states (5 atoms): 8 s on one H200.", "ωB97M-V single point of a molecule in our DFT code, with a search for lower electronic states, 2 runs (5 atoms): 16 to 21 s each on one H200.", "HSE06-D3(BJ) single point in our DFT code, with a search for lower electronic states (126 atoms): 577 s on 16 vCPUs (AMD EPYC 9755).", "ωB97M-V single point in our DFT code, with a search for lower electronic states (126 atoms): 1,495 s on 16 vCPUs (AMD EPYC 9755).", "HSE06-D3(BJ) single point of a molecule in our DFT code, with a search for lower electronic states (5 atoms): 10 s on one H100."]}